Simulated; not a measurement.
{"formula": "HfV6Sn4", "space_group": "R-3m", "property": "magnetic moments under pressure", "method": {"name": "r²SCAN, from cells of slightly less and more volume with the shape and atoms relaxed, at 0 K", "program": "dft", "known_error": "In our tests of r²SCAN on three strongly magnetic metals, the net moment's fall with pressure was within 12% of the measured one in two of them, but three times too small in YFe₂, and in 29 crystals whose d ln m/d ln V was 1 or more, another meta-GGA found no magnetic order in half, and typically differed by a factor of two in the rest."}, "notes": ["The values leave out spin–orbit coupling.", "The remaining notes are on the crystal's structure and ground state.", "r²SCAN can give a metal moments that are too large, or that the real one lacks, and can choose the wrong order."], "caution": "Some of these results are doubtful; see the notes after them.", "structure": {"cell": {"a": 5.494, "c": 21.807}, "sites": [["Hf", "3a", 0, 0, 0], ["V", "18h", 0.1531, 0.8469, 0.4389], ["Sn", "6c", 0, 0, 0.1298], ["Sn", "6c", 0, 0, 0.3296]], "relaxed_in": "r²SCAN", "starting_structure": "a calculated one from the Open Quantum Materials Database"}, "values": {"log_moment_slope_with_log_volume": 7.57, "hydrostatic_bulk_modulus_GPa": 116}, "ground_state": {"method": "r²SCAN", "program": "dft", "energy_above_hull_meV_per_atom": 55, "magnetic_order": "ferrimagnetic", "kind_of_order_is_decided_in_this_method": false}, "notes_on_the_results": {"notes": ["With 2% less and more volume (steps of 0.02 in ln V), and the shape and atoms relaxed, in the same magnetic order, the pressure changes by +2.43 and −2.22 GPa, which is a bulk modulus of 116 GPa. Each 1% of volume changes a by 0.35% and c by 0.31%.", "The integral of the spin density's size, which is 0.60 μB per atom, changes by −16.24% when squeezed and by +14.03% when stretched, so d ln m/d ln V is 7.57. The net moment changes by −0.167 and +0.154 μB per formula unit.", "Its elastic constants didn't settle whether the structure is mechanically stable, and these results are for it with its symmetry kept.", "The remaining notes are on the crystal's structure and ground state.", "The magnetic order is undecided, since the lowest states are too close to rank with confidence.", "In its magnetic order, a distortion strains the crystal by up to 0.4% and shifts atoms by up to 0.03 Å, which is averaged out in the structure that is given."]}, "run_times": {"this_property": ["r²SCAN relaxation in a fixed cell, 7 runs (11 atoms, 486 k-points, spin-polarised): from 64 s (3 steps) to 1.7 min (4 steps) on 16 vCPUs (AMD EPYC), summing to 9.7 min."]}}